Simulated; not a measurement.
{"material": "Im-3m Nb(111) on P6₃/mmc Ta₄AlC₃(0001)", "family": "joints between two conductors", "design": {"substrate": "Ta4AlC3", "film": "Nb", "fit": 1}, "method": "One abrupt interface between two stoichiometric slabs in vacuum, at 0 K, with the film strained to the substrate. Indices are on the axes of each space group's standard setting. Each crystal was relaxed beforehand in r²SCAN+rVV10 in VASP. The learned potential PET-MAD ranked its faces and endings, and with D3 chose the arrangement, and but for magnetic metals and some other magnets set the film's thinning and inner displacements and each slab's far face, which DFT holds as they are. r²SCAN+rVV10 in our DFT code (PAW, 480 eV, dipole correction) relaxed up to 6 Å on each side of the interface, and the same atoms of each slab alone, for up to three pairs of endings. The values are those of the pair with the highest work of separation less the cost of its two cuts, which is the potential's less what the bare slabs gain in DFT.", "check_against_measurements": {"summary": "The works were compared with published values for 30 pairs. The 6 pairs of solid elements, whose values rest on estimated surface energies, were 0.27 J/m² off (root mean square), but the 24 of a metal on a carbide, nitride or boride, mostly measured as liquid drops and then raised by 28% (the median by which the solid metals' calculated surface energies exceed their liquids' measured surface tensions), were 1.3 J/m² too high on average, and their differences hardly beat predicting none (1.15 against 1.26 J/m²). The work functions of 41 faces, nearly all of elements, were 0.31 eV off, and 0.11 eV too low on average. Works between other compounds, and the distance, are unchecked. About a fifth of the library was added after this comparison: most of its magnets, ordered alloys and semimetals, every crystal of over 24 atoms, and those with Pr, Nd or a noble gas.", "properties": {"work of separation": {"bar": "missed, with an error in a change of 1.18 J/m², against a bar of 0.45 and 1.44 for predicting no change", "least_change_taken_as_resolved": "1.45 J/m²"}, "contact potential": {"bar": "missed, with an error in a change of 0.41 eV, against a bar of 0.30 and 0.82 for predicting no change", "least_change_taken_as_resolved": "0.45 eV"}}}, "warnings": ["Nothing tests how far the two crystals would react in time, or whether this interface could be grown. Other faces, endings or oxygen contents can give very different values."], "substrate": {"formula": "Ta4AlC3", "space_group": "P6_3/mmc", "lattice_lengths_A": [3.118, 3.118, 24.13], "face": "(0001)", "cells_in_the_ending": 1, "outer_planes_before_relaxing": "Ta, C at 1.2 Å, Ta at 2.5 Å", "on_the_relaxed_bare_face": "each element's outermost atom lies at a depth of 0.0 Å for Ta, 1.2 Å for C and 9.8 Å for Al", "bare_work_function_eV": 4.94}, "film": {"formula": "Nb", "space_group": "Im-3m", "lattice_lengths_A": [3.294, 3.294, 3.294], "face": "(111)", "cells_in_the_ending": 1, "outer_planes_before_relaxing": "Nb, Nb at 1.0 Å, Nb at 1.9 Å, Nb at 2.9 Å", "note": "The lattice lengths are the unstrained crystal's, and the bare levels the strained film's.", "bare_work_function_eV": 3.91}, "fit": "4 cells of Nb(111) on 9 of Ta₄AlC₃(0001), with [1-10] along [11-20], in 75.8 Å² and 124 atoms; the film is strained by +0.4% and +0.4% in the plane and −0.5% along its normal", "values": {"work_of_separation_J_per_m2": 3.94, "shortest_distance_across_A": 2.61, "contact_potential_eV": -1.03}, "standard_errors": {}, "definitions": {"work_of_separation_J_per_m2": "The energy to part the interface into two relaxed slabs, with the film still strained.", "shortest_distance_across_A": "The shortest distance between an atom of the substrate and one of the film.", "contact_potential_eV": "The film's work function less the substrate's, on the bare faces that join."}, "search": ["the learned potential PET-MAD, with D3's dispersion, relaxed 32 placings of 2 pairs of endings, and has a work of separation of 4.70 J/m² for this one", "Ta₄AlC₃ ends, before relaxing and in one cell of its face, in Ta, C at 1.2 Å, Ta at 2.5 Å"], "other_endings": ["in the same DFT with Ta₄AlC₃ ending in Al, Ta at 2.2 Å, which ranks 0.26 J/m² behind: contact potential −0.51 eV and work of separation 3.71 J/m², with a bare work function of 4.42 eV for Ta₄AlC₃ and Nb–Al nearest across (its joined cell's furthest atom, of Al, moved 0.83 Å)"], "bonding": "shortest distance across 2.61 Å (Nb–Ta, the film's atom first); contacts within 1.17 times their covalent radii and 0.7 Å of both atoms' shortest: Nb–Ta 26.4 per nm² at 2.61–3.55 Å", "structure": {"cell_A": [[9.355, 0.0, 0.0], [-4.678, 8.102, 0.0], [0.0, 0.0, 35.84]], "symbols": "Al Ta C Ta C Ta C Ta Al Ta C Ta C Ta C Ta Al Ta C Ta C Ta C Ta Al Ta C Ta C Ta C Ta Al Ta C Ta C Ta C Ta Al Ta C Ta C Ta C Ta Al Ta C Ta C Ta C Ta Al Ta C Ta C Ta C Ta Al Ta C Ta C Ta C Ta Nb Nb Nb Nb Nb Nb Nb Nb Nb Nb Nb Nb Nb Nb Nb Nb Nb Nb Nb Nb Nb Nb Nb Nb Nb Nb Nb Nb Nb Nb Nb Nb Nb Nb Nb Nb Nb Nb Nb Nb Nb Nb Nb Nb Nb Nb Nb Nb Nb Nb Nb Nb", "substrate_atoms": 72, "positions_from_the_learned_potential_A": [[1.56, 0.9, 6.58], [9.35, 0.0, 8.77], [-0.0, 1.8, 9.96], [1.56, 0.9, 11.25], [-0.0, 0.02, 12.57], [0.0, 1.8, 14.0], [1.55, 0.91, 15.29], [4.68, 8.05, 16.53], [0.0, 3.6, 6.58], [7.79, 2.7, 8.77], [-1.56, 4.5, 9.96], [-0.0, 3.6, 11.25], [-1.54, 2.69, 12.57], [-1.51, 4.47, 13.88], [-0.0, 3.59, 15.29], [7.75, 2.73, 16.53], [-1.56, 6.3, 6.58], [6.23, 5.41, 8.77], [-3.12, 7.2, 9.96], [-1.56, 6.3, 11.25], [-3.11, 5.41, 12.57], [-3.12, 7.26, 13.87], [-1.55, 6.31, 15.12], [6.2, 5.38, 16.17], [4.68, 0.9, 6.58], [3.11, 0.0, 8.77], [3.12, 1.8, 9.96], [4.68, 0.9, 11.25], [-1.55, 8.1, 12.54], [3.07, 1.77, 13.88], [4.68, 0.89, 15.12], [-1.52, 8.08, 16.42], [3.12, 3.6, 6.58], [1.56, 2.7, 8.77], [1.56, 4.5, 9.96], [3.12, 3.6, 11.25], [1.54, 2.69, 12.57], [1.51, 4.47, 13.88], [3.05, 3.56, 15.13], [1.6, 2.73, 16.54], [1.56, 6.3, 6.58], [-0.0, 5.41, 8.77], [-0.0, 7.2, 9.96], [1.56, 6.3, 11.25], [-0.0, 5.41, 12.55], [0.0, 7.2, 13.9], [1.55, 6.31, 15.12], [-0.0, 5.45, 16.42], [7.8, 0.9, 6.58], [6.23, 0.0, 8.77], [6.23, 1.8, 9.96], [7.8, 0.9, 11.25], [1.55, 8.1, 12.54], [6.29, 1.77, 13.88], [7.8, 0.91, 15.28], [1.52, 8.08, 16.42], [6.24, 3.6, 6.58], [4.67, 2.7, 8.77], [4.68, 4.5, 9.96], [6.24, 3.6, 11.25], [4.68, 2.68, 12.57], [4.68, 4.5, 13.81], [6.3, 3.56, 15.12], [4.68, 2.74, 16.17], [4.68, 6.3, 6.58], [3.11, 5.41, 8.77], [3.12, 7.2, 9.96], [4.68, 6.3, 11.25], [3.1, 5.41, 12.57], [3.12, 7.26, 13.87], [4.68, 6.38, 15.12], [3.15, 5.38, 16.17], [2.33, 5.85, 29.26], [2.34, 3.15, 28.57], [4.68, 4.5, 27.77], [2.33, 5.85, 26.71], [2.33, 3.15, 25.8], [4.67, 4.5, 24.85], [2.34, 5.85, 23.91], [2.35, 3.16, 22.97], [4.67, 4.5, 21.98], [2.33, 5.85, 21.11], [2.36, 3.16, 20.05], [4.67, 4.5, 18.9], [2.32, 5.85, 18.57], [-2.34, 5.85, 29.26], [7.01, 3.15, 28.57], [-0.0, 4.5, 27.77], [-2.34, 5.85, 26.71], [7.01, 3.15, 25.8], [-0.0, 4.5, 24.85], [-2.34, 5.85, 23.91], [7.0, 3.16, 22.97], [-0.01, 4.52, 21.99], [-2.35, 5.85, 21.11], [6.99, 3.17, 20.05], [-0.01, 4.43, 19.16], [-2.33, 5.86, 18.57], [4.67, 1.8, 29.26], [-0.0, 7.2, 28.57], [7.02, 0.45, 27.77], [4.67, 1.8, 26.71], [-0.01, 7.2, 25.8], [7.01, 0.45, 24.85], [4.68, 1.8, 23.91], [-0.0, 7.2, 22.88], [7.0, 0.44, 21.99], [4.67, 1.8, 21.11], [-0.0, 7.2, 19.62], [7.07, 0.48, 19.16], [4.67, 1.79, 18.57], [-0.01, 1.8, 29.26], [4.68, 7.2, 28.57], [2.34, 0.45, 27.77], [-0.01, 1.8, 26.71], [4.67, 7.2, 25.8], [2.33, 0.45, 24.85], [-0.0, 1.8, 23.91], [4.67, 7.18, 22.97], [2.35, 0.44, 21.99], [-0.01, 1.8, 21.23], [4.67, 7.16, 20.05], [2.28, 0.48, 19.16], [-0.0, 1.8, 18.65]], "relaxed_positions_A": [[1.56, 0.9, 6.58], [9.35, 0.0, 8.77], [-0.0, 1.8, 9.96], [1.56, 0.9, 11.25], [-0.0, 0.01, 12.58], [-0.01, 1.8, 13.97], [1.55, 0.91, 15.26], [4.67, 8.08, 16.5], [0.0, 3.6, 6.58], [7.79, 2.7, 8.77], [-1.56, 4.5, 9.96], [-0.0, 3.6, 11.25], [-1.55, 2.7, 12.58], [-1.56, 4.49, 13.91], [-0.0, 3.6, 15.26], [7.76, 2.72, 16.49], [-1.56, 6.3, 6.58], [6.23, 5.41, 8.77], [-3.12, 7.2, 9.96], [-1.56, 6.3, 11.25], [-3.11, 5.41, 12.56], [-3.13, 7.23, 13.92], [-1.57, 6.31, 15.16], [6.19, 5.38, 16.26], [4.68, 0.9, 6.58], [3.11, 0.0, 8.77], [3.12, 1.8, 9.96], [4.68, 0.9, 11.25], [-1.56, 8.1, 12.57], [3.09, 1.8, 13.92], [4.67, 0.9, 15.16], [-1.54, 8.09, 16.42], [3.12, 3.6, 6.58], [1.56, 2.7, 8.77], [1.56, 4.5, 9.96], [3.12, 3.6, 11.25], [1.54, 2.7, 12.58], [1.54, 4.49, 13.92], [3.07, 3.58, 15.16], [1.57, 2.72, 16.5], [1.56, 6.3, 6.58], [-0.0, 5.41, 8.77], [-0.0, 7.2, 9.96], [1.56, 6.3, 11.25], [-0.0, 5.4, 12.57], [-0.01, 7.21, 13.9], [1.55, 6.3, 15.16], [-0.01, 5.44, 16.41], [7.8, 0.9, 6.58], [6.23, 0.0, 8.77], [6.23, 1.8, 9.96], [7.8, 0.9, 11.25], [1.55, 8.1, 12.57], [6.25, 1.8, 13.91], [7.79, 0.9, 15.26], [1.52, 8.09, 16.41], [6.24, 3.6, 6.58], [4.67, 2.7, 8.77], [4.68, 4.5, 9.96], [6.24, 3.6, 11.25], [4.67, 2.69, 12.56], [4.67, 4.51, 13.86], [6.27, 3.58, 15.16], [4.67, 2.75, 16.27], [4.68, 6.3, 6.58], [3.11, 5.41, 8.77], [3.12, 7.2, 9.96], [4.68, 6.3, 11.25], [3.11, 5.41, 12.57], [3.11, 7.22, 13.92], [4.67, 6.35, 15.16], [3.15, 5.38, 16.27], [2.35, 5.84, 29.3], [2.35, 3.14, 28.61], [4.69, 4.49, 27.81], [2.35, 5.84, 26.75], [2.35, 3.14, 25.84], [4.69, 4.49, 24.89], [2.35, 5.84, 23.95], [2.34, 3.16, 23.0], [4.68, 4.49, 22.04], [2.35, 5.84, 21.2], [2.36, 3.16, 20.05], [4.68, 4.5, 18.96], [2.24, 5.9, 18.67], [-2.33, 5.84, 29.3], [7.03, 3.14, 28.61], [0.02, 4.49, 27.81], [-2.33, 5.84, 26.75], [7.03, 3.14, 25.84], [0.01, 4.49, 24.89], [-2.33, 5.84, 23.95], [6.99, 3.16, 23.02], [-0.01, 4.52, 22.07], [-2.35, 5.83, 21.21], [6.97, 3.17, 20.06], [0.0, 4.41, 19.19], [-2.24, 5.9, 18.66], [4.69, 1.79, 29.3], [0.01, 7.19, 28.61], [7.03, 0.44, 27.81], [4.69, 1.79, 26.75], [0.01, 7.19, 25.84], [7.03, 0.44, 24.89], [4.69, 1.79, 23.95], [-0.0, 7.2, 23.01], [6.99, 0.43, 22.07], [4.69, 1.82, 21.21], [-0.01, 7.2, 19.92], [7.09, 0.48, 19.19], [4.68, 1.68, 18.65], [0.01, 1.79, 29.3], [4.69, 7.19, 28.61], [2.35, 0.44, 27.81], [0.01, 1.79, 26.75], [4.69, 7.19, 25.84], [2.35, 0.44, 24.89], [0.01, 1.79, 23.95], [4.67, 7.19, 23.0], [2.35, 0.43, 22.04], [-0.01, 1.8, 21.29], [4.67, 7.17, 20.05], [2.27, 0.48, 19.19], [-0.02, 1.8, 18.7]], "largest_force_eV_per_A": 0.041}, "run_times": ["structure search with the learned potential PET-MAD and D3 (124 atoms): 192 s on 16 vCPUs (AMD EPYC).", "r²SCAN+rVV10 relaxation of a slab in our DFT code, 5 runs (52 to 124 atoms): 46 to 325 s each on 16 vCPUs (AMD EPYC).", "r²SCAN+rVV10 single point of a slab in our DFT code, 5 runs (52 to 124 atoms): 53 to 255 s each on 16 vCPUs (AMD EPYC, Intel Xeon)."]}